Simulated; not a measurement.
{"formula": "RhCu8", "space_group": "I4/mmm", "property": "electron–phonon coupling and superconductivity", "method": {"name": "Harmonic phonons and their coupling to the electrons by linear response in r²SCAN, without spin–orbit coupling, and then the isotropic Eliashberg equations, with an assumed μ* of 0.13, the conventional value (arXiv:cond-mat/9604124), which we take at the phonons' root mean square energy", "program": "dft", "known_error": "In our tests on 39 superconductors it gave 0.3 to 5.5 times the measured transition temperature, and typically 1.3 times, on 20 its λ was typically 1.5 times the value inferred from experiment, and a few metals that hardly superconduct, or don't, got transitions of up to 12 K."}, "notes": ["The mesh of phonons stands for a supercell 15 Å wide. The electrons' smearing of 0.4 eV, with which the phonons were calculated, can hide a weak charge-density wave. For the sums over the Fermi surface, the phonons and their coupling were interpolated onto a much denser mesh.", "A transition temperature of zero means that none was found down to 0.1 K."], "structure": {"cell": {"a": 7.619, "c": 3.643}, "sites": [["Rh", "2a", 0, 0, 0], ["Cu", "8h", 0.3306, 0.3306, 0], ["Cu", "8i", 0.336, 0, 0]], "relaxed_in": "r²SCAN", "starting_structure": "a calculated one from the Alexandria database"}, "values": {"electron_phonon_coupling_lambda": 0.13, "lambda_by_the_element_that_moves": {"Rh": 0.02, "Cu": 0.12}, "three_lowest_branches_share_of_lambda_percent": 25, "most_strongly_coupled_share_of_the_zone_that_gives_half_of_lambda_percent": 46, "superconducting_temperature_K": 0.0, "superconducting_temperature_at_other_mu_star_K": {"0.10": 0, "0.16": 0}, "superconducting_temperature_anisotropic_K": 0.0, "sommerfeld_coefficient_with_phonon_enhancement_mJ_per_K2_per_mol_of_formula_units": 9.4, "states_of_both_spins_at_fermi_level_per_eV_per_atom": 0.39, "plasma_energy_eV": 5.9, "root_mean_square_fermi_speed_1e6_m_per_s": 0.63, "coupling_weighted_logarithmic_mean_phonon_energy_meV": 17, "coupling_weighted_root_mean_square_phonon_energy_meV": 20, "lambda_times_mean_square_phonon_energy_meV2": 53, "phonon_energy_below_which_half_of_lambda_lies_meV": 18, "highest_phonon_energy_meV": 33}, "ground_state": {"method": "r²SCAN", "program": "dft", "energy_above_hull_meV_per_atom": 7, "magnetic_order": "none"}, "notes_on_the_results": {"notes": ["With an eighth of the points on the mesh for the Fermi surface, λ comes out within 1%. The full mesh's density of states is within 3% of the converged one. The phonons' own mesh wasn't refined."]}, "run_times": {"this_property": ["r²SCAN single point, 2 runs (9 atoms): 3 s (81 k-points) and 33 s (1,029 k-points) on 4 vCPUs.", "r²SCAN relaxation (9 atoms, 360 k-points, 5 steps): 11 s on 4 vCPUs (AMD EPYC 9R45).", "r²SCAN DFPT electron–phonon coupling with its ground state, Boltzmann resistivity and Eliashberg equations (9 atoms, 192 k-points, 24-point q-mesh, 5,184-point fine k- and q-mesh): 24 min on 60 vCPUs (Intel Xeon).", "Together these used 25 vCPU-hours."]}}